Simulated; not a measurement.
{"formula": "Pt8Zn2Ga", "space_group": "C2/m", "property": "relaxed structure and formation energy", "method": {"name": "r²SCAN", "program": "our DFT code", "known_error": "On alloys and other crystals with few anions or none in our tests, it missed measured formation enthalpies by 0.05 eV per atom and volumes by 1.5% on average. Its competing phases and elements may have used any of our builds. Put on one zero, their energies agreed within 0.13 meV per atom in nine of ten, but about one magnetic run in fifty ended in another state."}, "notes": ["A learned potential took the relaxation's first steps, and DFT finished it. No distortion of lower symmetry was looked for, except any that an order of spins or orbitals brings, so the crystal may be unstable against one.", "The values with spin–orbit coupling rest on a further run, with no atom moved. All the others leave it out. In our tests on six compounds, our DFT code and VASP differed by 0.01 eV per atom on average in the coupling's effect on the formation energy.", "The hull is built from a list of measured and predicted phases of these elements, in the same method. Most of those were relaxed by a learned potential and then loosely by DFT, which in a few left the potential's cell as it was.", "In our tests the cohesive energies of 22 transition metals missed by 0.4 eV per atom on average, and a compound carries its elements' errors in proportion.", "The states at the Fermi level are averaged over about 0.1 eV.", "A label such as Pt1 counts that element's sites, in the structure's order.", "The formation energy is relative to fcc Pt, hcp Zn and α-Ga.", "Our list of phases has no other structure of this formula, so none was compared."], "structure": {"cell": {"a": 13.825, "b": 4.014, "c": 6.123, "beta": 105.59}, "sites": [["Pt", "4i", 0.0951, 0, 0.4529], ["Pt", "4i", 0.1765, 0, 0.9232], ["Pt", "4i", 0.3547, 0, 0.7973], ["Pt", "4i", 0.4546, 0, 0.2714], ["Zn", "4i", 0.2758, 0, 0.3544], ["Ga", "2a", 0, 0, 0]], "relaxed_in": "r²SCAN", "before_relaxation": {"source": "a calculated one from the Alexandria database", "space_group": "C2/m", "cell": {"a": 13.971, "b": 4.043, "c": 6.185, "beta": 105.58}, "sites": [["Pt", "4i", 0.0948, 0, 0.4533], ["Pt", "4i", 0.1774, 0, 0.922], ["Pt", "4i", 0.3556, 0, 0.7992], ["Pt", "4i", 0.4548, 0, 0.2713], ["Zn", "4i", 0.2756, 0, 0.3551], ["Ga", "2a", 0, 0, 0]]}}, "values": {"formation_energy_eV_per_atom": -0.363, "energy_above_hull_meV_per_atom": 69, "cohesive_energy_eV_per_atom": 5.02, "band_gap_eV": 0.0, "states_at_fermi_level_per_eV_per_atom": 0.7, "unenhanced_sommerfeld_coefficient_mJ_per_K2_per_mol_of_atoms": 1.64, "density_g_per_cm3": 17.87, "volume_Å3_per_atom": 14.88, "magnetic_order": "none", "formation_energy_with_spin_orbit_eV_per_atom": -0.339, "band_gap_with_spin_orbit_eV": 0.0, "states_at_fermi_level_with_spin_orbit_per_eV_per_atom": 0.69, "dimensions_of_bonding": 3, "is_polar": false, "nearest_neighbours_Å": {"Pt–Ga": 2.61, "Pt–Zn": 2.63}, "neighbours": {"Pt1": "3 Zn (1 at 2.72 and 2 at 2.73 Å), 8 Pt at 2.73 to 2.84 Å and 1 Ga at 2.73 Å [cuboctahedron]", "Pt2": "1 Ga at 2.61 Å, 3 Zn (1 at 2.63 and 2 at 2.82 Å) and 8 Pt at 2.75 to 2.83 Å [cuboctahedron]", "Pt3": "3 Zn (1 at 2.64 and 2 at 2.69 Å), 7 Pt at 2.73 to 2.86 Å and 2 Ga at 2.87 Å [cuboctahedron]", "Pt4": "1 Zn at 2.65 Å, 9 Pt at 2.74 to 2.86 Å and 2 Ga at 2.78 Å [cuboctahedron]", "Zn": "10 Pt at 2.63 to 2.82 Å and 2 Zn at 2.90 Å [cuboctahedron]", "Ga": "12 Pt at 2.61 to 2.87 Å [cuboctahedron]"}, "shortest_distances_of_other_pairs_Å": {"Zn–Ga": 3.85}, "lowest_mixture_of_other_formulas": [{"formula": "Pt3Zn", "space_group": "Pm-3m", "share_of_atoms": 0.545, "formation_energy_eV_per_atom": -0.364, "structure_is_from": "the Materials Project"}, {"formula": "Pt3Ga", "space_group": "P4/mbm", "share_of_atoms": 0.273, "formation_energy_eV_per_atom": -0.48, "structure_is_from": "the Materials Project"}, {"formula": "Pt5Zn2Ga", "space_group": "Pbam", "share_of_atoms": 0.182, "formation_energy_eV_per_atom": -0.563, "structure_is_from": "Alexandria"}], "energy_above_that_mixture_meV_per_atom": 69}, "notes_on_the_results": {"notes": ["No lower state came from starting with parallel or opposed spins."]}, "run_times": {"relaxation_and_ground_state": ["The learned potential PET-MAD, first guess at the structure, which DFT may not use (11 atoms): 13 s on 4 vCPUs (AMD EPYC).", "Our DFT code, r²SCAN single point, 2 runs (11 atoms): 10 s (200 k-points, light settings) and 21 s (72 k-points, spin-polarised) on 4 vCPUs.", "Our DFT code, r²SCAN single point, 13 runs (11 atoms): from 8 s to 19 s (both of those: 200 k-points, spin-polarised, light settings) on 16 vCPUs, summing to 2.4 min.", "Our DFT code, r²SCAN relaxation, 2 runs (11 atoms): 12 s (243 k-points, 6 steps) and 22 s (576 k-points, 4 steps) on 16 vCPUs (AMD EPYC).", "Our DFT code, r²SCAN single point with band energies (11 atoms, 315 k-points, bands at 404 k-points): 10 s on 16 vCPUs (AMD EPYC).", "Our DFT code, r²SCAN single point with density of states (11 atoms, 135 k-points, 1,080-point k-mesh for the density of states): 10 s on 16 vCPUs (AMD EPYC).", "Our DFT code, r²SCAN+SOC single point with density of states (11 atoms, 135 k-points, 1,080-point k-mesh for the density of states): 49 s on 16 vCPUs (AMD EPYC).", "Together these used 69 vCPU-minutes."]}}